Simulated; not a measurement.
{"formula": "La3IrPt2Ga3", "space_group": "P-62m", "property": "electric field gradients and quadrupole couplings", "method": {"name": "r²SCAN", "program": "dft", "known_error": "These runs use's own PAW data, which differ from the ground state's."}, "notes": ["The gradients are for atoms at rest. Vzz is the tensor's principal value of largest size. A coupling is the size of eQVzz/h, for the isotope's tabulated quadrupole moment Q (Stone, IAEA, INDC(NDS)-0833, 2021).", "Spin–orbit coupling is left out, which can move the gradients at and beside Ir and Pt. In our tests it moved some heavy elements' by next to nothing, and Bi's in Bi₂Se₃ by over half.", "We haven't compared a gradient at Pt with measurement, so the known error doesn't cover it."], "caution": "Some of these results are doubtful; see the notes after them.", "structure": {"cell": {"a": 7.295, "c": 4.205}, "sites": [["La", "3f", 0.4139, 0, 0], ["Ir", "1a", 0, 0, 0], ["Pt", "2d", "1/3", "2/3", 0.5], ["Ga", "3g", 0.7769, 0, 0.5]], "relaxed_in": "r²SCAN", "starting_structure": "a guess, made by putting other elements into another crystal's structure, and relaxing or resizing it with learned potentials"}, "values": {"sites": {"La": {"Vzz_1e21_V_per_m2": 10.3, "asymmetry": 0.6, "isotope": "139La", "quadrupole_coupling_size_MHz": 51.1, "highest_NQR_line_MHz": 10.5}, "Ir": {"Vzz_1e21_V_per_m2": -20.8, "asymmetry": 0.0, "Vzz_axis": "along c", "isotope": "191Ir", "quadrupole_coupling_size_MHz": 411, "highest_NQR_line_MHz": 206}, "Pt": {"Vzz_1e21_V_per_m2": 32.0, "asymmetry": 0.0}, "Ga": {"Vzz_1e21_V_per_m2": -7.79, "asymmetry": 0.61, "isotope": "69Ga", "quadrupole_coupling_size_MHz": 32.2, "highest_NQR_line_MHz": 17.1}}}, "ground_state": {"method": "r²SCAN", "program": "dft", "energy_above_hull_meV_per_atom": 0, "magnetic_order": "none"}, "notes_on_the_results": {"notes": ["By Löwdin's projections in the DFT code, Ir's d orbitals hold 8.03 electrons, and dxy + dx²−y² − (dxz + dyz)/2 − dz² is +0.10, with z along the axis of Vzz. These counts move charge from anions to cations, so they compare only between sites with like neighbours, and to about 0.03 electron. A positive imbalance makes Vzz more positive, but uneven p orbitals, which aren't counted, often outweigh it.", "The gradient at Pt is what is left of large parts that cancel.", "The gradient at Ir is less sure than the known error says.", "At La, Pt and Ga, a coarser mesh of k-points may change the gradient by up to a quarter, or by 0.04 × 10²¹ V/m² where it is small."]}, "run_times": {"this_property": ["r²SCAN single point with electric field gradients (9 atoms, 2,420 k-points): 1.9 min on 4 vCPUs (Intel Xeon).", "r²SCAN single point with electric field gradients on a coarser k-mesh as a check (9 atoms, 1,215 k-points): 36 s on 4 vCPUs (Intel Xeon).", "r²SCAN single point (9 atoms, 588 k-points): 48 s on 4 vCPUs (AMD EPYC).", "Together these used 13 vCPU-minutes."]}}